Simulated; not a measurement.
{"formula": "Nd(IO3)3", "space_group": "P2_1/c", "property": "relaxed structure and formation energy", "method": {"name": "r²SCAN", "program": "our DFT code", "known_error": "On compounds of trivalent lanthanides with 4f in the core in our tests, it missed measured volumes by 1.5% and five formation enthalpies by 0.1 eV per atom on average. Its competing phases and elements may have used any of our builds. Put on one zero, their energies agreed within 0.13 meV per atom in nine of ten, but about one magnetic run in fifty ended in another state."}, "notes": ["A learned potential took the relaxation's first steps, and DFT finished it. No distortion of lower symmetry was looked for, except any that an order of spins or orbitals brings, so the crystal may be unstable against one.", "The values with spin–orbit coupling rest on a further run, with no atom moved. All the others leave it out. In our tests on six compounds, our DFT code and VASP differed by 0.01 eV per atom on average in the coupling's effect on the formation energy.", "The hull is built from a list of measured and predicted phases of these elements, in the same method. Most of those were relaxed by a learned potential and then loosely by DFT, which in a few left the potential's cell as it was.", "A label such as I1 counts that element's sites, in the structure's order.", "The formation energy is relative to double hcp Nd, solid I₂ and O₂ molecules.", "Nd is calculated as trivalent, with its 4f electrons held in the core, so their moment and levels are left out. Its PAW file is pslibrary's, regenerated with an added f projector that was set by agreement with VASP.", "Holding 4f in the core leaves false steps in formation energy from one lanthanide to the next. In our tests against measurement, and relative to La₂O₃, the sesquioxides in plain r²SCAN are bound too weakly by 0.4 eV for each Pr, 0.25 for Nd and 0.1 for Sm, and too strongly by up to 0.1 for Tb to Er and 0.2 for Tm. Gd's and Lu's, with 4f in the valence, are 0.15 and 0.2 too weak on that scale. The steps are smaller in alloys. The energy above the hull mostly cancels these steps. A frozen 4f shell overstates the lanthanides' contraction. In our r²SCAN tests against measured cells, insulators' volumes were typically 2% too large with Pr or Nd and 1 to 2% too small with Dy to Tm, against 0.5% too large with Y, La or Lu.", "The gap in r²SCAN is usually too narrow, but the 4f levels that are left out, above all Pr's and Tb's, can really lie inside a wide gap, and make the real one narrower still.", "Its values with spin–orbit coupling are our DFT code's without it, plus the changes that VASP finds in r²SCAN, since our DFT code can't add it with our PAW files that hold 4f electrons in the core."], "values": {"formation_energy_eV_per_atom": -1.049, "energy_above_hull_meV_per_atom": 0, "band_gap_eV": 3.94, "gap_is_direct": true, "least_direct_gap_eV": 3.94, "density_g_per_cm3": 5.5, "volume_Å3_per_atom": 15.53, "magnetic_order_without_4f_moments": "none", "formation_energy_with_spin_orbit_eV_per_atom": -1.037, "band_gap_with_spin_orbit_eV": 3.85, "least_direct_gap_with_spin_orbit_eV": 3.85, "dimensions_of_bonding": 3, "is_polar": false, "nearest_neighbours_Å": {"I–O": 1.81, "Nd–O": 2.41}, "neighbours": {"Nd": "9 O at 2.41 to 2.84 Å", "I1 and I3": "3 O at 1.81 to 1.83 Å [IO₃ trigonal pyramid]", "I2": "4 O (1 at 1.82, 2 at 1.85 and 1 at 2.35 Å) [IO₃ trigonal pyramid]", "O1, O3, O6, O8 and O9": "1 I at 1.81 to 1.83 Å and 1 Nd at 2.46 to 2.52 Å", "O2": "1 I at 1.83 Å and 2 Nd at 2.48 and 2.84 Å", "O4": "1 I at 1.85 Å and 2 Nd at 2.41 and 2.66 Å", "O5": "1 I at 1.81 Å", "O7": "2 I at 1.85 and 2.35 Å (105° apart)"}, "lowest_mixture_of_other_formulas": [{"formula": "I2O5", "space_group": "P2_1/c", "share_of_atoms": 0.682, "formation_energy_eV_per_atom": -0.221, "structure_is_from": "the Materials Project"}, {"formula": "Nd3IO8", "space_group": "Cmcm", "share_of_atoms": 0.308, "formation_energy_eV_per_atom": -2.563, "structure_is_by_analogy": true}, {"formula": "I2", "share_of_atoms": 0.01}], "energy_above_that_mixture_meV_per_atom": -109}, "measured": ["Measured on Nd(IO3)3 (phase not stated): density 5.44 g/cm³ (calculated X-ray density).", "Measured on Nd(IO3)3 (phase not stated): formation enthalpy -332 kcal/mol (298 K).", "Measured on Nd(IO3)3 (phase not stated): formation enthalpy -1389 kJ/mol (298.15 K)."], "structure": {"cell": {"a": 8.866, "b": 5.947, "c": 16.839, "beta": 114.56}, "sites": [["Nd", "4e", 0.1396, 0.2313, 0.0996], ["I", "4e", 0.0703, 0.1863, 0.3507], ["I", "4e", 0.3591, 0.6393, 0.5225], ["I", "4e", 0.4168, 0.5916, 0.801], ["O", "4e", 0.0609, 0.0528, 0.703], ["O", "4e", 0.0931, 0.0894, 0.458], ["O", "4e", 0.0952, 0.609, 0.67], ["O", "4e", 0.1349, 0.5975, 0.4911], ["O", "4e", 0.3338, 0.5892, 0.8829], ["O", "4e", 0.3428, 0.1834, 0.2548], ["O", "4e", 0.3595, 0.0859, 0.9471], ["O", "4e", 0.3702, 0.5003, 0.1329], ["O", "4e", 0.4028, 0.0304, 0.1194]], "relaxed_in": "r²SCAN", "before_relaxation": {"source": "a calculated one from the Materials Project", "space_group": "P2_1/c", "cell": {"a": 8.837, "b": 5.907, "c": 16.761, "beta": 114.59}, "sites": [["Nd", "4e", 0.1386, 0.2336, 0.0992], ["I", "4e", 0.0706, 0.1877, 0.3499], ["I", "4e", 0.3602, 0.6401, 0.5229], ["I", "4e", 0.4164, 0.5914, 0.8005], ["O", "4e", 0.0608, 0.0523, 0.7048], ["O", "4e", 0.0913, 0.0869, 0.4569], ["O", "4e", 0.0968, 0.6092, 0.6704], ["O", "4e", 0.1356, 0.5947, 0.4908], ["O", "4e", 0.3326, 0.5897, 0.8826], ["O", "4e", 0.3428, 0.1862, 0.2551], ["O", "4e", 0.3608, 0.0881, 0.9475], ["O", "4e", 0.3705, 0.5024, 0.1325], ["O", "4e", 0.4038, 0.0314, 0.1199]]}}, "notes_on_the_results": {"notes": ["Through its 9 O, Nd shares edges with 2 Nd and 2 I, and corners with 5 I. Through its 3 O, I1 shares an edge with 1 Nd, and corners with 2 Nd. Through its 4 O, I2 shares edges with 1 Nd and 1 I, and a corner with 1 Nd. Through its 3 O, I3 shares corners with 2 Nd.", "The strongest bonds, judged by their lengths, form a three-dimensional network, which would be layers without the I–O bonds of 2.35 Å or more.", "Learned potentials relaxed some other structures of this formula and put them higher, and DFT didn't calculate them. The nearest is in space group Pmmn, and is estimated to lie about 365 meV per atom higher.", "The relaxed crystal is itself among the listed phases, one from the Materials Project, and the Materials Project or the COD lists a sample in its space group.", "No moments survive from a start with parallel spins.", "The band gap is direct, at Γ.", "In VASP's r²SCAN, the gap with spin–orbit coupling is 3.82 eV, against 3.91 eV without it."]}, "run_times": {"relaxation_and_ground_state": ["The learned potential PET-OMat, first guess at the structure, which DFT may not use (52 atoms): 13 s on 4 vCPUs (AMD EPYC).", "Our DFT code, r²SCAN single point, 2 runs (52 atoms): 19 s (12 k-points, spin-polarised) and 22 s (60 k-points) on 16 vCPUs (AMD EPYC).", "Our DFT code, r²SCAN relaxation (52 atoms, 12 k-points, 9 steps): 26 s on 16 vCPUs (AMD EPYC).", "Our DFT code, r²SCAN single point with band energies, 3 runs (52 atoms, 12 k-points): from 16 s (bands at 22 k-points) to 36 s (bands at 47 k-points) on 16 vCPUs (AMD EPYC), summing to 70 s."]}}